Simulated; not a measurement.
{"series": "Nb on Mg's site in different crystals", "what_changes": "the host, in order of its band gap", "about": "These values are gathered from the members' own records, and the series may have further members that aren't given here. A pair of members is compared in the methods that have both. The methods disagree on it if two put it in opposite orders, each by more than any stated margin, and it's otherwise too close to tell if one is within that margin. Signs are counted likewise. A percentage is null where the mean size is within the margin. Agreement between methods doesn't show that they're right.", "quantities": [{"quantity": "the donor level, at which it stops being positive, in eV below the conduction-band bottom", "methods_and_checks": ["Each member is one guest atom in a supercell at one k-point, corrected for the cell's size, and usually by a larger cell in r²SCAN, which in narrow gaps has four. With VASP its structures were searched for in PBEsol and relaxed in r²SCAN, with rVV10 where that is named. The hybrids HSE06 and DD-RSH-CAM, in our DFT code, start mainly from those and from each other's, and r²SCAN's levels are set against HSE06's band edges, so the three aren't independent. Spin–orbit coupling is left out. Where an element has several sites, members may be on different ones. A value that isn't settled is left out, and the members' own records have further doubts. On 104 measured levels r²SCAN was 14% of the gap off on average, which passed our mark. It missed on 3d metals on a site and in Ge. On 105 measured levels HSE06 was 13% of the gap off on average, which passed our mark. It missed on 3d metals on a site, on interstitials and in Ge. On 98 measured levels DD-RSH-CAM was 16% of the gap off on average, which passed our mark. It missed on 3d metals on a site, on interstitials, in Ge, on single acceptors, on interstitial hydrogen and on 3d metals. The tests of the method as it's run here weren't blind: the calculation, and our rules for which values count, were refined after results on those cases had been seen, though nothing was fitted to them. In earlier blind tests against measurement, all three passed our mark on hydrogen and missed it on single donors, and r²SCAN passed it on 3d metals and missed it on single acceptors. A level in the gap is never negative, so the tally of signs says nothing here."], "members": [{"member": "MgZn7Se8 (F-43m)", "r²SCAN": 0.08, "HSE06": 0.11, "DD-RSH-CAM": 0.49}, {"member": "MgZn3Se4 (P-43m)", "r²SCAN": 0.17, "HSE06": 0.22, "DD-RSH-CAM": 0.61}, {"member": "Mg3CdTe4 (P-43m)", "r²SCAN+rVV10": 0.78, "HSE06": 0.88, "DD-RSH-CAM": 1.25}, {"member": "MgZnSe2 (P-4m2)", "r²SCAN+rVV10": 0.4, "HSE06": 0.41, "DD-RSH-CAM": 0.82}, {"member": "MgO (Fm-3m)", "r²SCAN": 1.88, "HSE06": 1.9, "DD-RSH-CAM": 2.57}, {"member": "MgAl2O4 (Fd-3m)", "r²SCAN": 1.01, "HSE06": 1.11, "DD-RSH-CAM": 1.71}, {"member": "MgF2 (P4_2/mnm)", "r²SCAN": 3.03, "HSE06": 2.9, "DD-RSH-CAM": 4.56}], "agreement": {"margin": 0.05, "all methods": {"on_each_member's_sign": {"agree": 7, "disagree": 0}, "on_each_pair's_order": {"agree": 21, "disagree": 0}}, "DD-RSH-CAM against HSE06": {"on_each_member's_sign": {"agree": 7, "disagree": 0}, "on_each_pair's_order": {"agree": 21, "disagree": 0}, "mean_difference": 0.64, "mean_absolute_difference_as_percent_of_the_mean_size": 59.5, "mean_absolute_difference_in_changes_between_members_as_percent_of_their_mean_size": 37.5}, "r²SCAN against HSE06": {"on_each_member's_sign": {"agree": 5, "disagree": 0}, "on_each_pair's_order": {"agree": 10, "disagree": 0}, "mean_difference": -0.014, "mean_absolute_difference_as_percent_of_the_mean_size": 5.3, "mean_absolute_difference_in_changes_between_members_as_percent_of_their_mean_size": 6.7}, "r²SCAN+rVV10 against HSE06": {"on_each_member's_sign": {"agree": 2, "disagree": 0}, "on_each_pair's_order": {"agree": 1, "disagree": 0}, "mean_difference": -0.055, "mean_absolute_difference_as_percent_of_the_mean_size": 8.5, "mean_absolute_difference_in_changes_between_members_as_percent_of_their_mean_size": 19.1}}}, {"quantity": "the acceptor level, at which it turns negative, in eV above the valence-band top", "methods_and_checks": ["Each member is one guest atom in a supercell at one k-point, corrected for the cell's size, and usually by a larger cell in r²SCAN, which in narrow gaps has four. With VASP its structures were searched for in PBEsol and relaxed in r²SCAN, with rVV10 where that is named. The hybrids HSE06 and DD-RSH-CAM, in our DFT code, start mainly from those and from each other's, and r²SCAN's levels are set against HSE06's band edges, so the three aren't independent. Spin–orbit coupling is left out. Where an element has several sites, members may be on different ones. A value that isn't settled is left out, and the members' own records have further doubts. On 104 measured levels r²SCAN was 14% of the gap off on average, which passed our mark. It missed on 3d metals on a site and in Ge. On 105 measured levels HSE06 was 13% of the gap off on average, which passed our mark. It missed on 3d metals on a site, on interstitials and in Ge. On 98 measured levels DD-RSH-CAM was 16% of the gap off on average, which passed our mark. It missed on 3d metals on a site, on interstitials, in Ge, on single acceptors, on interstitial hydrogen and on 3d metals. The tests of the method as it's run here weren't blind: the calculation, and our rules for which values count, were refined after results on those cases had been seen, though nothing was fitted to them. In earlier blind tests against measurement, all three passed our mark on hydrogen and missed it on single donors, and r²SCAN passed it on 3d metals and missed it on single acceptors. A level in the gap is never negative, so the tally of signs says nothing here."], "members": [{"member": "MgZn7Se8 (F-43m)", "note": "None was found in HSE06 and DD-RSH-CAM. None is counted, though there may be one, in r²SCAN."}, {"member": "MgZn3Se4 (P-43m)", "note": "None was found in each method."}, {"member": "Mg3CdTe4 (P-43m)", "note": "None was found in r²SCAN+rVV10 and HSE06.", "DD-RSH-CAM": 3.23}, {"member": "MgZnSe2 (P-4m2)", "note": "None was found in each method."}, {"member": "MgZnO2 (Pmc2_1)", "note": "None is counted, though there may be one, in each method."}, {"member": "MgO (Fm-3m)", "note": "None was found in HSE06 and DD-RSH-CAM. None is counted, though there may be one, in r²SCAN."}, {"member": "MgAl2O4 (Fd-3m)", "note": "It is (0/−2) in r²SCAN and HSE06.", "r²SCAN": 7.17, "HSE06": 7.08, "DD-RSH-CAM": 8.61}, {"member": "MgF2 (P4_2/mnm)", "note": "It is (0/−2) in DD-RSH-CAM. None was found in r²SCAN and HSE06.", "DD-RSH-CAM": 13.52}]}, {"quantity": "formation energy from the elements at 0 K, with the Fermi level in mid-gap, in eV", "methods_and_checks": ["The guest comes from its element at 0 K, and any atom that it replaces returns to its own, so no compound limits their chemical potentials. The Fermi level is in the middle of HSE06's gap, and each method has its own lowest charge there. The elements have r²SCAN's structures and magnetic orders in each method, but for weak moments and moves worth under 0.05 eV, and any change that r²SCAN found in a larger supercell is added in each. Unless it's noted otherwise, the r²SCAN and rev-vdW-DF2 values are VASP's, shifted by our DFT code's difference from it on single points in r²SCAN. The HSE06 value comes from the same code and supercells as its levels, with no dispersion forces. The rev-vdW-DF2 value comes from single points in VASP on r²SCAN's structures and spins, at each charge within 0.5 eV of the lowest in r²SCAN. HSE06's and rev-vdW-DF2's formation energies haven't been checked against measurements."], "members": [{"member": "MgZn7Se8 (F-43m)", "note": "HSE06's value rests on elemental Nb, and a hybrid is poorly suited to a metal with partly filled d bands.", "r²SCAN": 2.52, "HSE06": 2.35, "rev-vdW-DF2": 2.93}, {"member": "MgZn3Se4 (P-43m)", "note": "HSE06's value rests on elemental Nb, and a hybrid is poorly suited to a metal with partly filled d bands.", "r²SCAN": 2.51, "HSE06": 2.33, "rev-vdW-DF2": 2.92}, {"member": "Mg3CdTe4 (P-43m)", "note": "HSE06's value rests on elemental Nb, and a hybrid is poorly suited to a metal with partly filled d bands.", "r²SCAN+rVV10": 2.9, "HSE06": 2.71, "rev-vdW-DF2": 3.27}, {"member": "MgZnSe2 (P-4m2)", "note": "HSE06's value rests on elemental Nb, and a hybrid is poorly suited to a metal with partly filled d bands.", "r²SCAN+rVV10": 2.62, "HSE06": 2.37, "rev-vdW-DF2": 2.96}, {"member": "MgZnO2 (Pmc2_1)", "note": "HSE06's value rests on elemental Nb, and a hybrid is poorly suited to a metal with partly filled d bands. The shift of VASP's values is 0.21 eV downwards.", "r²SCAN": -0.14, "HSE06": -0.25, "rev-vdW-DF2": 0.02}, {"member": "MgO (Fm-3m)", "note": "HSE06's value rests on elemental Nb, and a hybrid is poorly suited to a metal with partly filled d bands.", "r²SCAN": 2.56, "HSE06": 2.33, "rev-vdW-DF2": 2.82}, {"member": "MgAl2O4 (Fd-3m)", "note": "HSE06's value rests on elemental Nb, and a hybrid is poorly suited to a metal with partly filled d bands.", "r²SCAN": 3.39, "HSE06": 3.25, "rev-vdW-DF2": 3.69}, {"member": "MgF2 (P4_2/mnm)", "note": "HSE06's value rests on elemental Nb, and a hybrid is poorly suited to a metal with partly filled d bands.", "r²SCAN": 3.46, "HSE06": 3.17, "rev-vdW-DF2": 4.07}], "agreement": {"margin": 0.1, "all methods": {"on_each_member's_sign": {"agree": 7, "disagree": 0, "too_close_to_tell": 1}, "on_each_pair's_order": {"agree": 21, "disagree": 0, "too_close_to_tell": 7}}, "rev-vdW-DF2 against HSE06": {"on_each_member's_sign": {"agree": 7, "disagree": 0, "too_close_to_tell": 1}, "on_each_pair's_order": {"agree": 21, "disagree": 0, "too_close_to_tell": 7}, "mean_difference": 0.552, "mean_absolute_difference_as_percent_of_the_mean_size": 23.6, "mean_absolute_difference_in_changes_between_members_as_percent_of_their_mean_size": 18.4}, "r²SCAN against HSE06": {"on_each_member's_sign": {"agree": 6, "disagree": 0}, "on_each_pair's_order": {"agree": 11, "disagree": 0, "too_close_to_tell": 4}, "mean_difference": 0.187, "mean_absolute_difference_as_percent_of_the_mean_size": 8.2, "mean_absolute_difference_in_changes_between_members_as_percent_of_their_mean_size": 5.9}, "r²SCAN+rVV10 against HSE06": {"on_each_member's_sign": {"agree": 2, "disagree": 0}, "on_each_pair's_order": {"agree": 1, "disagree": 0}, "mean_difference": 0.22, "mean_absolute_difference_as_percent_of_the_mean_size": 8.7, "mean_absolute_difference_in_changes_between_members_as_percent_of_their_mean_size": 17.6}}}]}